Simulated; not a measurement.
{"formula": "HgSe", "space_group": "F-43m", "property": "relaxed structure and ground state", "method": {"name": "r²SCAN", "program": "VASP 6.6.1", "in_general": "The crystal is relaxed with density functional theory in VASP, a plane-wave PAW code, using r²SCAN, a meta-GGA functional, with spin. DFT starts from a learned potential's guess (PET-MAD or PET-OMat) where that lies near the starting structure, and from the starting structure too where the guess goes far. A few collinear magnetic orders are tried wherever a moment survives, and the relaxation keeps the starting symmetry unless such an order lowers it. All this is at 0 K, for perfectly ordered crystals, without zero-point energy, spin–orbit coupling, a Hubbard U or long-range dispersion forces. VASP gives the energies, forces and stresses, and our own optimiser moves the atoms and the cell, with the stress corrected for the finite cutoff."}, "values": {"volume_Å3_per_atom": 29.5, "density_g_per_cm3": 7.87, "formation_energy_eV_per_atom": -0.254, "cohesive_energy_eV_per_atom": 1.75, "band_gap_eV": 0.0, "magnetic_order": "none"}, "structure": {"cell": {"a": 6.18}, "sites": [["Hg", "4a", 0, 0, 0], ["Se", "4c", 0.25, 0.25, 0.25]], "relaxed_in": "r²SCAN", "starting_structure": "a measured one from the Crystallography Open Database", "before_relaxation": {"space_group": "F-43m", "cell": {"a": 6.072}, "sites": [["Hg", "4a", 0, 0, 0], ["Se", "4c", 0.25, 0.25, 0.25]]}}, "measured": ["Measured at an unlisted temperature: a = 6.084 Å (Earley, American Mineralogist 35, 337, 1950; COD 9000047). The relaxed volume is 4.8% larger.", "The calculation began from the structure of COD 1538962 (Inorganic Materials (USSR) 25, 198, 1989)."], "notes_on_the_results": {"notes": ["Relaxed HgSe: space group F-43m, 2 atoms in the primitive cell, 29.50 Å³ per atom, 7.87 g/cm³", "Neighbours: Hg has 4 Se at 2.68 Å [HgSe₄ tetrahedron]. Se has 4 Hg at 2.68 Å.", "Formation energy: −0.254 eV per atom, from solid Hg (space group R-3m) and trigonal Se (space group P3_121).", "Cohesive energy: 1.75 eV per atom, from free atoms. The elements' own are Hg 0.45, Se 2.53. These all leave out spin–orbit coupling, which usually lowers a free atom's energy more than a bound one's, and so would probably lower the crystal's cohesive energy by up to about 0.06 eV per atom.", "Magnetism: no moments. No lower state came from starting with parallel spins.", "Band gap (r²SCAN): none, or under 0.05 eV, as the valence and conduction bands touch or nearly do. The density of states at the Fermi level, averaged over about 0.1 eV, is under 0.02 per eV per atom."]}, "run_times": {"this_calculation": ["VASP, r²SCAN single point, 3 runs (2 atoms, light settings): from 17 s (9×9×9 k-mesh) to 35 s (9×9×9 k-mesh, spin-polarised) on 4 vCPUs (AMD EPYC), summing to 75 s.", "The learned potential PET-OMat, finite-difference Hessian to precondition DFT's relaxation, 2 runs (2 atoms): 9 to 10 s each on 4 vCPUs (AMD EPYC).", "VASP, r²SCAN relaxation, 2 runs (2 atoms, 3 steps): 73 s (9×9×9 k-mesh) and 2.0 min (12×12×12 k-mesh) on 4 vCPUs (AMD EPYC).", "VASP, r²SCAN single point with band energies (2 atoms, 9×9×9 k-mesh, bands at 302 k-points): 85 s on 4 vCPUs (AMD EPYC).", "Together these used 25 vCPU-minutes."]}}